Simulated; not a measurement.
{"formula": "ScPt3", "space_group": "P6_3/mmc", "property": "relaxed structure and formation energy", "method": {"name": "r²SCAN", "program": "our DFT code", "known_error": "On alloys and other crystals with few anions or none in our tests, it missed measured formation enthalpies by 0.05 eV per atom and volumes by 1.5% on average. Its competing phases and elements may have used any of our builds. Put on one zero, their energies agreed within 0.13 meV per atom in nine of ten, but about one magnetic run in fifty ended in another state."}, "notes": ["A learned potential took the relaxation's first steps, and DFT finished it. No distortion of lower symmetry was looked for, except any that an order of spins or orbitals brings, so the crystal may be unstable against one.", "The values with spin–orbit coupling rest on a further run, with no atom moved. All the others leave it out. In our tests on six compounds, our DFT code and VASP differed by 0.01 eV per atom on average in the coupling's effect on the formation energy.", "The hull is built from a list of measured and predicted phases of these elements, in the same method. Most of those were relaxed by a learned potential and then loosely by DFT, which in a few left the potential's cell as it was.", "In our tests the cohesive energies of 22 transition metals missed by 0.4 eV per atom on average, and a compound carries its elements' errors in proportion.", "The states at the Fermi level are averaged over about 0.1 eV.", "A label such as Sc1 counts that element's sites, in the structure's order.", "The formation energy is relative to hcp Sc (ferromagnetic in r²SCAN, unlike the real metal; the moments lower that metal by about 40 meV per Sc atom) and fcc Pt."], "structure": {"cell": {"a": 5.618, "c": 9.253}, "sites": [["Sc", "2a", 0, 0, 0], ["Sc", "2c", "1/3", "2/3", 0.25], ["Pt", "6g", 0.5, 0, 0], ["Pt", "6h", 0.8291, 0.6582, 0.25]], "relaxed_in": "r²SCAN", "before_relaxation": {"source": "a calculated one from the Alexandria database", "space_group": "P6_3/mmc", "cell": {"a": 5.66, "c": 9.312}, "sites": [["Sc", "2a", 0, 0, 0], ["Sc", "2c", "1/3", "2/3", 0.25], ["Pt", "6g", 0.5, 0, 0], ["Pt", "6h", 0.8291, 0.6582, 0.25]]}}, "values": {"formation_energy_eV_per_atom": -1.083, "energy_above_hull_meV_per_atom": 35, "cohesive_energy_eV_per_atom": 6.35, "band_gap_eV": 0.0, "states_at_fermi_level_per_eV_per_atom": 0.73, "unenhanced_sommerfeld_coefficient_mJ_per_K2_per_mol_of_atoms": 1.72, "density_g_per_cm3": 16.55, "volume_Å3_per_atom": 15.81, "magnetic_order": "none", "formation_energy_with_spin_orbit_eV_per_atom": -1.051, "band_gap_with_spin_orbit_eV": 0.0, "states_at_fermi_level_with_spin_orbit_per_eV_per_atom": 0.73, "dimensions_of_bonding": 3, "is_polar": false, "nearest_neighbours_Å": {"Pt–Pt": 2.74, "Sc–Pt": 2.81}, "neighbours": {"Sc1": "12 Pt (6 at 2.81 and 6 at 2.85 Å) [cuboctahedron]", "Sc2": "12 Pt (6 at 2.81 and 6 at 2.83 Å) [anticuboctahedron]", "Pt1": "8 Pt at 2.81 Å and 4 Sc (2 at 2.81 and 2 at 2.83 Å) [cuboctahedron]", "Pt2": "8 Pt (2 at 2.74, 4 at 2.81 and 2 at 2.88 Å) and 4 Sc (2 at 2.81 and 2 at 2.85 Å) [anticuboctahedron]"}, "shortest_distances_of_other_pairs_Å": {"Sc–Sc": 3.98}, "lowest_mixture_of_other_formulas": [{"formula": "ScPt5", "space_group": "Cmmm", "share_of_atoms": 0.5, "formation_energy_eV_per_atom": -0.752, "structure_is_from": "Alexandria"}, {"formula": "ScPt2", "space_group": "I4_1/amd", "share_of_atoms": 0.5, "formation_energy_eV_per_atom": -1.218, "structure_is_from": "Alexandria"}], "energy_above_that_mixture_meV_per_atom": -98}, "measured": ["Measured on ScPt3 (Pm-3m): formation enthalpy -380 kJ/mol.", "Measured on ScPt3 (Pm-3m): volume 15.45 Å³/atom (diffraction).", "Measured on ScPt3 (Pm-3m): volume 15.50 Å³/atom (diffraction)."], "notes_on_the_results": {"notes": ["The crystal lies 35 meV per atom above another structure of this formula, a measured one (COD 1523300) in space group Pm-3m. That structure has a formation energy of −1.119 eV per atom and 15.7 Å³ per atom, and is listed with 4 atoms in its primitive cell. On its own mesh of k-points, that structure's gap is zero in r²SCAN.", "No lower state came from starting with parallel or opposed spins."]}, "run_times": {"relaxation_and_ground_state": ["The learned potential PET-MAD, first guess at the structure, which DFT may not use (16 atoms): 9 s on 4 vCPUs (Intel Xeon).", "Our DFT code, r²SCAN single point, 7 runs (16 atoms): from 16 s (196 k-points, light settings) to 49 s (196 k-points, spin-polarised, light settings) on 4 vCPUs (Intel Xeon), summing to 4.0 min.", "Our DFT code, r²SCAN single point, 5 runs (16 atoms, 196 k-points, spin-polarised, light settings): 21 to 81 s each on 16 vCPUs (Intel Xeon), summing to 2.9 min.", "Our DFT code, r²SCAN relaxation (16 atoms, 196 k-points, 5 steps): 8 s on 16 vCPUs (Intel Xeon).", "Our DFT code, r²SCAN single point with band energies (16 atoms, 245 k-points, bands at 90 k-points): 21 s on 16 vCPUs (Intel Xeon).", "Our DFT code, r²SCAN single point with density of states (16 atoms, 100 k-points, 800-point k-mesh for the density of states): 12 s on 16 vCPUs (Intel Xeon).", "Our DFT code, r²SCAN+SOC single point with density of states (16 atoms, 100 k-points, 800-point k-mesh for the density of states): 47 s on 16 vCPUs (Intel Xeon).", "Together these used 86 vCPU-minutes."]}}